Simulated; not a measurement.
{"formula": "Mg2ZnSn", "space_group": "Fm-3m", "property": "band gap", "method": {"name": "HSE06, without phonons or spin–orbit coupling", "program": "our DFT code", "known_error": "In our tests HSE06 closed several narrow gaps, of up to 0.3 eV, and an optical one of 0.75 eV. A zero can also be false where the real crystal has a lower symmetry."}, "notes": ["The remaining notes are on the crystal's structure and ground state.", "r²SCAN puts grey tin, the reference for Sn, about 0.1 eV per atom too far below white tin, the metal (against the real difference in Mehl et al., arXiv:2010.07168). So a metal's formation energy can be about 0.1 eV too high for each Sn atom, as our fit to measured intermetallics also finds, with a wide scatter. That changes its energy above the hull only where elemental Sn is a competing phase."], "structure": {"cell": {"a": 6.926}, "sites": [["Mg", "8c", 0.25, 0.25, 0.25], ["Zn", "4a", 0, 0, 0], ["Sn", "4b", 0.5, 0.5, 0.5]], "relaxed_in": "r²SCAN", "starting_structure": "a calculated one from the Alexandria database"}, "values": {"band_gap_eV": 0.0, "band_gap_with_spin_orbit_eV": null}, "ground_state": {"method": "r²SCAN", "program": "our DFT code", "energy_above_hull_meV_per_atom": 168, "band_gap_eV": 0.0, "band_gap_with_spin_orbit_eV": 0.0, "magnetic_order": "none"}, "repeats": [{"of": "relaxation and ground state", "report": ["Where the record gives no value, any figure that this repeat has for it isn't a value either.", "VASP relaxed Mg₂ZnSn again in r²SCAN, from our DFT code's structure but with its own starting spins, with VASP's own PAW files and energies of the elements. Our DFT code's values are in brackets.", "It has space group Fm-3m, with a = 6.916 Å (6.926 Å).", "Formation energy: −0.044 eV per atom (−0.041).", "Volume: 20.67 Å³ per atom (20.77).", "Gap in HSE06: 0.00 eV (0.00).", "Gap in r²SCAN: 0.00 eV (0.00)."], "run_times": {"this_calculation": ["The learned potential PET-OMat, finite-difference Hessian to precondition DFT's relaxation, 2 runs (4 atoms): 8 to 9 s each on 4 vCPUs (AMD EPYC).", "Our DFT code, HSE06 single point with band energies (4 atoms, 3×3×3 k-mesh, bands at 3 k-points): 7 s on 16 vCPUs (Intel Xeon)."]}}], "notes_on_the_results": {"notes": ["HSE06 with spin–orbit coupling wasn't run, since so plain a metal would have no gap with it either."]}, "run_times": {"this_property": ["Our DFT code, HSE06 single point with band energies (4 atoms, 6×6×6 k-mesh, bands at 9 k-points): 11 s on 16 vCPUs (Intel Xeon)."]}}